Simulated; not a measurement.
{"formula": "CoIr2", "space_group": "I4/mmm", "property": "relaxed structure and formation energy", "method": {"name": "r²SCAN", "program": "dft", "known_error": "On magnetic metals in our tests, it missed measured formation enthalpies by 0.08 eV per atom and volumes by 2% on average. Its competing phases and elements may have used any of our builds. Put on one zero, their energies agreed within 0.13 meV per atom in nine of ten, but about one magnetic run in fifty ended in another state."}, "notes": ["A learned potential took the relaxation's first steps, and DFT finished it. No distortion of lower symmetry was looked for, except any that an order of spins or orbitals brings, so the crystal may be unstable against one.", "The values with spin–orbit coupling rest on a further run, with no atom moved and the spins started along c. All the others leave it out.", "The hull is built from a list of measured and predicted phases of these elements, in the same method. Most of those were relaxed by a learned potential and then loosely by DFT, which in a few left the potential's cell as it was.", "In our tests the cohesive energies of 22 transition metals missed by 0.4 eV per atom on average, and a compound carries its elements' errors in proportion.", "The states at the Fermi level are averaged over about 0.1 eV.", "The formation energy is relative to ferromagnetic fcc Co (lower in r²SCAN than its usual form) and fcc Ir.", "r²SCAN puts the magnetic metals Cr, Fe and Co too low in energy beside many of their compounds, so one that has been made can seem unstable, most of all where that element is among its competing phases. In our tests, the formation energies of CoSb, Co₂P, Zr₂Co, HfCo₂, FeGe, FeSi and Cr₃Si lay about 0.1 to 0.2 eV per atom above measured ones, but those of Pt's alloys with Cr or Fe (CrPt₃, FePt, FePt₃ and Fe₃Pt) lay about as far below.", "r²SCAN can give a metal moments that are too large, or that the real one lacks, and can choose the wrong order."], "values": {"formation_energy_eV_per_atom": 0.049, "energy_above_hull_meV_per_atom": 49, "cohesive_energy_eV_per_atom": 6.28, "band_gap_eV": 0.0, "states_at_fermi_level_per_eV_per_atom": 0.98, "unenhanced_sommerfeld_coefficient_mJ_per_K2_per_mol_of_atoms": 2.31, "density_g_per_cm3": 18.59, "volume_Å3_per_atom": 13.2, "magnetic_order": "antiferromagnetic", "kind_of_order_is_decided_in_this_method": true, "net_moment_μB_per_formula_unit": 0.0, "formation_energy_with_spin_orbit_eV_per_atom": 0.04, "band_gap_with_spin_orbit_eV": 0.0, "states_at_fermi_level_with_spin_orbit_per_eV_per_atom": 0.96, "dimensions_of_bonding": 3, "is_polar": false, "nearest_neighbours_Å": {"Co–Ir": 2.6}, "neighbours": {"Co": "8 Ir at 2.60 Å and 4 Co at 2.69 Å [cuboctahedron]", "Ir": "4 Co at 2.60 Å and 8 Ir (4 at 2.69 and 4 at 2.70 Å) [cuboctahedron]"}, "lowest_mixture_of_other_formulas": [{"formula": "Ir", "share_of_atoms": 0.667}, {"formula": "Co", "share_of_atoms": 0.333}], "energy_above_that_mixture_meV_per_atom": 49}, "structure": {"cell": {"a": 2.692, "c": 10.93}, "sites": [["Co", "2a", 0, 0, 0], ["Ir", "4e", 0, 0, 0.3377]], "relaxed_in": "r²SCAN", "before_relaxation": {"source": "a calculated one from the Alexandria database", "space_group": "I4/mmm", "cell": {"a": 2.696, "c": 11.017}, "sites": [["Co", "2a", 0, 0, 0], ["Ir", "4e", 0, 0, 0.3383]]}}, "notes_on_the_results": {"notes": ["Another structure of this formula, one from Alexandria in space group Immm, lies 2 meV per atom below the crystal, which counts as a tie, and has nearly the same volume."]}, "run_times": {"relaxation_and_ground_state": ["The learned potential PET-OMat, first guess at the structure, which DFT may not use (3 atoms): 10 s on 4 vCPUs (AMD EPYC).", "r²SCAN single point, 8 runs: from 5 s (3 atoms, 243 k-points, spin-polarised) to 21 s (6 atoms, 576 k-points, spin-polarised, light settings) on 4 vCPUs (AMD EPYC), summing to 83 s.", "r²SCAN single point, 2 runs (12 atoms, 288 k-points, spin-polarised, light settings): 7 to 11 s each on 16 vCPUs (AMD EPYC).", "r²SCAN relaxation (3 atoms, 1,125 k-points, spin-polarised, 5 steps): 16 s on 4 vCPUs (AMD EPYC).", "r²SCAN relaxation, 4 runs (spin-polarised): from 10 s (6 atoms, 484 k-points, 7 steps) to 17 s (3 atoms, 5,400 k-points, 6 steps) on 16 vCPUs (AMD EPYC), summing to 54 s.", "r²SCAN single point with band energies (6 atoms, 1,176 k-points, bands at 255 k-points, spin-polarised): 14 s on 16 vCPUs (AMD EPYC).", "r²SCAN single point with density of states (6 atoms, 363 k-points, 2,904-point k-mesh for the density of states, spin-polarised): 8 s on 16 vCPUs (AMD EPYC).", "r²SCAN+SOC single point with density of states (6 atoms, 363 k-points, 2,904-point k-mesh for the density of states): 24 s on 16 vCPUs (AMD EPYC).", "Together these used 39 vCPU-minutes."]}}